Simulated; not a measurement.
{"formula": "RuNb3S6", "space_group": "P6_322", "property": "altermagnetism and spin splitting", "method": {"name": "r²SCAN", "program": "dft", "known_error": "Its classing of a given order agreed with a second analysis for all 137 antiferromagnets in our tests, and r²SCAN overstated the largest splitting by 40% in the one metal that we set against photoemission (Yang et al., arXiv:2405.12575)."}, "caution": "The crystal's structure or ground state is in some doubt; see the notes after the results.", "values": {"is_altermagnet": true, "largest_spin_moment_within_a_sphere_μB": 0.24, "wave_type": "g", "mean_splitting_in_the_top_1_eV_of_filled_states_eV": 0.005, "mean_splitting_in_the_bottom_1_eV_of_empty_states_eV": 0.006, "largest_splitting_in_those_filled_states_eV": 0.05, "largest_spin_polarisation_of_a_current_percent": 0, "is_clearly_below_other_sorts_of_order": false, "best_other_order_less_best_altermagnet_meV_per_magnetic_atom": 2.9}, "structure": {"cell": {"a": 5.789, "c": 11.918}, "sites": [["Ru", "2c", "1/3", "2/3", 0.25], ["Nb", "2a", 0, 0, 0], ["Nb", "4f", "1/3", "2/3", 0.5029], ["S", "12i", 0.002, 0.3342, 0.3688]], "relaxed_in": "r²SCAN", "starting_structure": "a calculated one from the Open Quantum Materials Database"}, "ground_state": {"method": "r²SCAN", "program": "dft", "energy_above_hull_meV_per_atom": 0, "magnetic_order": "antiferromagnetic"}, "notes_on_the_results": {"notes": ["In the calculated order, spins are parallel out to 5.79 Å, and opposed in all of the Ru–Ru pairs at 6.83 Å and in all at 8.96 Å. The real crystal's pattern can be another.", "It is an altermagnet, of g-wave type. No translation or inversion takes one spin's atoms to the other's, but a sixfold screw rotation does. So the two spins' bands are split, with a sign that changes across four surfaces through Γ. Of the orders that were searched, the best that isn't an altermagnet lies 7.3 meV per Ru higher. An order that alternates from cell to cell is no altermagnet. For each of the 3 distinct ways to double the cell, the one that is most like this order was also run, with no atom moved from this order's own relaxed structure. The lowest of those, which alternates across the (001) planes, lies within 4 meV per Ru of it, which is too close to rank. The energy that is given for the best other order counts the lowest of the doubled cells too.", "The splittings leave out spin–orbit coupling, and are between each band and the same band of the other spin at its k-point. A mean splitting is over a mesh of 251 k-points that is skewed to keep off the planes where symmetry allows no splitting. The largest splitting found in the top 1 eV of the filled states is 0.050 eV, between −0.62 and −0.57 eV from the Fermi level, at a point near k = (0.06, 0.04, 0.17). Bands are paired in order of energy, which understates a splitting where they cross. By its symmetry, a current is unpolarised in every direction. Here k is in the reciprocal axes of the conventional cell.", "The remaining notes are on the crystal's structure and ground state.", "Only some starts reach its moments, and DFT often gives such a metal moments that the real one lacks, so this one's may not be real."]}, "run_times": {"this_property": ["r²SCAN single point with band energies (20 atoms, 405 k-points, bands at 125 k-points, spin-polarised): 69 s on 16 vCPUs (AMD EPYC).", "r²SCAN single point, 7 runs (spin-polarised): from 40 s (20 atoms, 192 k-points) to 2.1 min (40 atoms, 96 k-points) on 16 vCPUs (AMD EPYC), summing to 10 min.", "Together these used 3.0 vCPU-hours."]}}